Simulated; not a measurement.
{"material": "amorphous As₄₀In₉Se₅₁", "nominal_atomic_percent": {"As": 40.0, "In": 9.0, "Se": 51.0}, "how_its_cells_were_made": "A learned potential (a NEP) cooled 6 melts of about 100 atoms (starting temperature 1200 K) at 0.7 K/ps, under 0.3 GPa, and another, PET-MAD, annealed them. VASP, in r²SCAN+rVV10 without spin, then relaxed each glass's atoms and volume at 0 K. The melts were cooled under a load, which was chosen to bring six trial glasses near their measured densities. So fast a quench leaves more disorder than a real glass has, and the composition may really crystallise or unmix.", "cell": "Number 4 of 6. One cell's values scatter about the glass's.", "atoms_in_the_cell": {"As": 41, "In": 9, "Se": 52}, "structure": {"method": "A learned potential's quench, last relaxed in r²SCAN+rVV10 by our DFT code.", "cubic_cell_side_angstrom": 14.249, "positions_angstrom": {"As": [[5.27, 3.33, 5.23], [0.15, 10.76, 1.54], [5.06, 0.17, 10.43], [5.82, 12.69, 12.09], [1.58, 0.59, 0.52], [3.74, 9.37, 7.82], [12.21, 4.97, 4.4], [6.42, 6.15, 13.72], [9.55, 3.42, 8.69], [4.5, 13.72, 13.9], [13.86, 1.97, 1.38], [9.78, 2.38, 2.94], [5.24, 14.07, 6.8], [5.6, 10.79, 5.21], [2.67, 11.09, 13.11], [6.02, 8.37, 8.31], [3.14, 5.42, 13.42], [1.41, 8.91, 4.89], [6.53, 0.87, 0.18], [5.86, 2.78, 12.88], [7.42, 9.31, 4.01], [12.59, 13.5, 6.97], [8.08, 10.64, 10.74], [7.07, 10.35, 7.22], [10.72, 4.14, 11.51], [1.2, 2.92, 9.04], [12.92, 7.16, 3.41], [12.35, 0.5, 9.26], [5.18, 12.28, 1.62], [2.1, 13.09, 3.66], [13.74, 11.55, 5.92], [14.2, 8.2, 6.79], [10.73, 13.7, 1.34], [9.75, 3.42, 6.22], [10.26, 12.64, 7.24], [2.45, 3.11, 3.33], [9.45, 9.06, 2.44], [11.88, 0.65, 5.04], [11.83, 4.31, 9.3], [2.77, 7.74, 0.11], [10.24, 5.8, 5.64]], "In": [[5.98, 3.73, 8.98], [11.62, 10.77, 13.19], [8.21, 10.69, 0.71], [2.83, 5.57, 7.92], [13.72, 7.32, 12.59], [0.17, 3.64, 12.55], [1.3, 13.96, 10.74], [8.49, 5.77, 3.66], [10.92, 7.87, 10.53]], "Se": [[13.17, 12.98, 10.58], [8.65, 12.75, 2.16], [5.16, 5.27, 6.74], [8.11, 5.29, 9.07], [13.78, 10.3, 7.96], [3.43, 3.77, 9.87], [14.09, 12.83, 2.85], [8.84, 9.36, 5.91], [2.28, 7.86, 8.96], [6.64, 13.05, 5.13], [2.88, 11.9, 10.84], [10.06, 13.96, 9.27], [0.83, 5.69, 11.17], [3.31, 1.97, 5.31], [11.21, 13.31, 13.26], [11.89, 6.55, 8.57], [0.86, 4.18, 7.03], [3.64, 8.32, 5.63], [9.12, 9.59, 12.72], [0.34, 11.76, 13.58], [11.97, 2.55, 6.55], [9.66, 14.09, 5.37], [1.53, 0.69, 8.3], [7.76, 4.2, 13.25], [12.18, 2.39, 12.21], [0.96, 6.65, 4.13], [6.84, 1.84, 10.8], [6.11, 9.2, 10.6], [6.56, 1.92, 6.78], [9.82, 1.6, 0.67], [11.34, 4.11, 2.29], [3.13, 11.24, 2.44], [4.85, 4.98, 0.9], [12.35, 8.67, 5.21], [6.31, 7.26, 4.04], [11.14, 6.26, 12.66], [9.09, 7.02, 1.41], [6.29, 13.16, 8.78], [0.36, 2.0, 3.66], [3.43, 1.66, 1.61], [1.84, 12.14, 5.92], [5.68, 10.23, 0.53], [2.58, 8.86, 12.24], [7.83, 13.72, 12.93], [0.32, 4.19, 0.86], [12.91, 9.46, 11.32], [12.03, 10.23, 1.46], [4.86, 6.05, 11.83], [1.94, 1.61, 12.53], [0.45, 7.63, 0.69], [9.55, 9.63, 9.18], [7.61, 3.39, 2.99]]}}, "density": {"method": "The volume that VASP's r²SCAN+rVV10 gave after the learned potential's quench.", "known_error": "It was about 4% under the measured density in 32 chalcogenide glasses and films.", "g_per_cm3": 4.71}, "thermal_conductivity": {"method": "Calculated by the harmonic theory of Allen and Feldman, in r²SCAN+rVV10 without spin, by our plane-wave PAW DFT code. That relaxed the cell's atoms again at its volume, to 0.003 eV/Å, and found its force constants by perturbation theory, at 300 eV and Γ. They were interpolated to 4×4×4 wavevectors, with the long-ranged forces of the Born charges. A mode's diffusivity sums its couplings to the others by the heat flux, and we gave that sum's delta function a Gaussian's standard deviation of 0.39 meV, which is four spacings of the lower half of the modes. The modes have Bose–Einstein statistics, and the structure is frozen at every temperature. Anharmonicity, the long free paths of sound waves, any electrons' heat and a film's interfaces are left out.", "known_error": "It usually reads low, and it failed its check on changes. For about 35 chalcogenide glasses and films at room temperature, it gave a median of about 0.75 of the measured value, and 0.6 to 1.15 for eight in ten. Most bulk selenides read about 0.7, as did Ge₂Sb₂Te₅, the best-measured film, while one laboratory's films and two Te-rich glasses mostly read high. It followed the changes among bulk Ge–Ga–Se glasses, but among like tellurides it did worse than assuming none. Other temperatures are unchecked, and many such glasses soften or crystallise below 600 K.", "cautions": ["Some of these results are doubtful; see the notes after them."], "at_300_k_w_per_m_k": 0.166, "along_x_y_and_z_at_300_k_w_per_m_k": [0.159, 0.177, 0.163], "by_temperature_w_per_m_k": {"100 K": 0.15, "150 K": 0.159, "200 K": 0.163, "250 K": 0.165, "300 K": 0.166, "400 K": 0.167, "500 K": 0.168, "600 K": 0.168}, "notes_on_the_results": {"cautions": ["In this cell, some interpolated modes away from Γ are imaginary, and are left out."]}}, "dielectric_response": {"method": "Perturbation theory in r²SCAN+rVV10 by our DFT code, on one shifted k-point, with the ions' part from the harmonic modes at Γ. One soft mode can dominate that part in a cell.", "known_error": "These weren't checked against measurements, and defect levels in a quenched cell's gap can inflate them. In 99 chalcogenide cells the electronic constant was a median 6% above that of a method in VASP, and the static one 9%. In this cell, the program warned that the k-points may be too few for this response.", "electronic_dielectric_constant": 9.47, "static_dielectric_constant": 18.8, "mean_born_charges_e": {"As": 1.17, "In": 2.93, "Se": -1.43}}, "run_times": ["r²SCAN+rVV10 relaxation, perturbation theory with a field and Allen–Feldman sums in our DFT code (102 atoms): 1,032 s on 16 vCPUs (AMD EPYC)."]}